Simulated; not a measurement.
{"material": "Rh(001) on HfO₂(001) (tetragonal zirconia structure)", "family": "metal films on oxides and halides", "design": {"metal": "Rh(001)", "substrate": "t-HfO2(001)"}, "interface": "Rh(001) on HfO₂(001) (tetragonal zirconia structure)", "metal_structure": "fcc", "model": "A clean film on a clean face, at 0 K. It is strained to a common cell with at least six of its atoms to a layer, and never to a smaller one or a multiple of that, even where the two lattices match, so it usually meets the face at many different sites. The work of adhesion is the work to part them, or twice the metal's surface energy if that is less. The contact angle follows from it by the Young–Dupré equation.", "method": "r²SCAN+rVV10 with PAW at 450 eV, in the DFT code. The learned potential PET-MAD searched for the face's reconstruction and the film's placing, and DFT relaxed the lowest that it found, with the ceramic's lower half held and the film's outer layers rigid. There is no dipole correction. Each material's crystal and surface energy, and an insulator's band edges, were calculated once beforehand, and aren't among this design's timed runs.", "check_against_measurements": {"summary": "The work of adhesion was compared with published wetting, mostly read at second hand (Harding 1970, Ogino 1973, Li 1992, Gladkikh 2015, and others). Nearly all is of liquid drops, whose works were divided by 0.78, the median ratio of the liquids' measured tensions to the calculated surface energies. On 46 pairs, changes were 0.73 J/m² off, against 0.84 for predicting none, but changes of substrate alone were no better than predicting none, and Fe, Co and Ni on silica came out about 1 J/m² too low. So the least change is supported only for a change of metal. A single contact angle, fitted to all pairs, does better, at 0.60. Pairs that reacted in the laboratory were left out, though some are allowed here, such as Ti on MgO. The angle was not scored, and the height and the barrier are unchecked. Three pairs that were found later, on Y₂O₃ and BaTiO₃, were missed by 0.4 to 0.6 J/m², and leave those figures nearly as they are. Only 16 of the listed crystals were compared, so the rest are unchecked, as are films of Sb, Bi and compounds.", "properties": {"work of adhesion": {"bar": "missed, with an error in a change of 0.73 J/m² where at most 0.45 was allowed, and 73% of signs right where 80% were needed", "least_change_taken_as_resolved": "0.8 J/m²"}}, "failed": {"a work of adhesion's change between two substrates": "an error in a change of 0.68 J/m², against a bar of 0.45 and 0.60 for predicting no change"}}, "work_of_adhesion_J_per_m2": 1.75, "work_to_part_J_per_m2": 1.75, "work_to_part_before_sides_relax_J_per_m2": 2.05, "work_to_part_by_PET_MAD_J_per_m2": 1.0, "contact_angle_degrees": 116, "metal_surface_energy_J_per_m2": 3.08, "ceramic_surface_energy_mean_of_both_faces_J_per_m2": 1.74, "first_layer_above_highest_ceramic_atom_angstrom": 1.71, "first_layer_to_nearest_ceramic_atom": {"Rh–O": {"least_angstrom": 2.01, "mean_angstrom": 2.34}, "Rh–Hf": {"least_angstrom": 2.81, "mean_angstrom": 3.06}}, "area_angstrom2": 63.7, "film_principal_strains": [-0.007, -0.007], "angle_as_laid_between_film_shortest_in_plane_bond_and_face_shortest_repeat_degrees": 26.6, "k_mesh": [3, 3, 1], "electron_barrier_with_HSE06_edges_eV": 2.34, "ceramic_HSE06_gap_on_its_mesh_eV": 6.36, "barrier_range_over_the_middle_atoms_eV": 0.32, "barrier_definition": "The bulk's HSE06 conduction edge, lined up on the electrostatic potential at the slab's middle atoms, less the slab's r²SCAN+rVV10 Fermi level. The range is the span of those atoms' line-ups. That span is between single sites of a thin, relaxed slab, and isn't the mean's error. In 101 test designs the innermost atoms alone moved the mean by at most about 0.25 eV.", "bulk_HSE06_and_r2SCAN_edges_seconds_on_16_CPUs": 11, "structure_relaxed_by_PET_MAD": {"cell_angstrom": [[3.569, 7.137, 0.0], [-7.137, 3.569, 0.0], [0.0, 0.0, 28.299]], "elements": ["O", "O", "O", "O", "O", "Hf", "Hf", "Hf", "Hf", "Hf", "O", "O", "O", "O", "O", "O", "O", "O", "O", "O", "Hf", "Hf", "Hf", "Hf", "Hf", "O", "O", "O", "O", "O", "O", "O", "O", "O", "O", "Hf", "Hf", "Hf", "Hf", "Hf", "O", "O", "O", "O", "O", "O", "O", "O", "O", "O", "Hf", "Hf", "Hf", "Hf", "Hf", "O", "O", "O", "O", "O", "Rh", "Rh", "Rh", "Rh", "Rh", "Rh", "Rh", "Rh", "Rh", "Rh", "Rh", "Rh", "Rh", "Rh", "Rh", "Rh", "Rh", "Rh", "Rh", "Rh", "Rh", "Rh", "Rh", "Rh", "Rh", "Rh", "Rh", "Rh", "Rh", "Rh", "Rh", "Rh", "Rh", "Rh", "Rh", "Rh"], "positions_angstrom": [[-1.844, 3.571, 5.5], [-1.844, 7.14, 5.5], [-5.413, 3.571, 5.5], [1.724, 3.571, 5.5], [1.724, 7.14, 5.5], [-3.631, 3.571, 6.44], [-3.631, 7.139, 6.44], [3.506, 7.139, 6.44], [-0.062, 3.571, 6.44], [-0.062, 7.139, 6.44], [-3.628, 5.355, 7.374], [-3.628, 8.924, 7.374], [-0.059, 1.786, 7.374], [-0.059, 5.355, 7.374], [-0.059, 8.924, 7.374], [-1.828, 3.57, 8.092], [-1.828, 7.139, 8.092], [-5.396, 3.57, 8.092], [1.741, 3.57, 8.092], [1.741, 7.139, 8.092], [-1.78, 5.355, 9.068], [-1.78, 8.923, 9.068], [-5.349, 5.355, 9.068], [1.788, 5.355, 9.068], [-1.78, 1.786, 9.068], [-3.569, 5.353, 10.091], [-3.569, 8.922, 10.091], [-0.0, 1.784, 10.091], [-0.0, 5.353, 10.091], [-3.569, 1.784, 10.091], [-1.789, 3.559, 10.748], [-1.794, 7.129, 10.728], [-5.354, 3.569, 10.725], [1.787, 3.561, 10.694], [1.772, 7.12, 10.742], [-3.56, 3.543, 11.705], [-3.571, 7.106, 11.678], [-7.129, 3.541, 11.663], [0.024, 3.526, 11.665], [-0.015, 7.08, 11.703], [-3.649, 5.342, 12.7], [-3.636, 8.902, 12.686], [-0.191, 1.751, 12.685], [-0.172, 5.288, 12.697], [-0.121, 8.883, 12.71], [-2.062, 3.527, 13.486], [-1.848, 7.113, 13.423], [-5.443, 3.576, 13.391], [1.646, 3.532, 13.318], [1.556, 7.058, 13.428], [-1.904, 5.326, 14.362], [-1.876, 8.914, 14.292], [-5.458, 5.35, 14.324], [1.659, 5.282, 14.333], [-1.93, 1.719, 14.322], [-3.712, 5.779, 15.217], [-3.66, 8.952, 15.198], [-0.134, 1.686, 15.201], [-0.1, 4.866, 15.213], [-0.133, 8.878, 15.372], [-1.917, 11.242, 17.158], [0.464, 10.14, 17.068], [-4.304, 12.461, 17.126], [-3.109, 8.888, 17.135], [-0.738, 7.638, 17.065], [-5.486, 10.11, 17.16], [-0.753, 13.593, 17.072], [1.651, 12.458, 17.221], [-3.084, 14.897, 17.072], [-2.502, 13.094, 18.976], [-0.14, 11.832, 19.0], [2.236, 10.654, 18.997], [-3.704, 10.678, 19.015], [-1.343, 9.465, 18.997], [1.074, 8.322, 18.994], [-4.903, 8.26, 18.978], [-2.503, 7.13, 18.998], [-0.131, 5.951, 19.001], [-1.92, 11.272, 20.905], [0.459, 10.082, 20.905], [-4.299, 12.461, 20.905], [-3.11, 8.892, 20.905], [-0.73, 7.703, 20.905], [-5.489, 10.082, 20.905], [-0.73, 13.651, 20.905], [1.648, 12.461, 20.905], [-3.11, 14.84, 20.905], [-2.515, 13.056, 22.799], [-0.136, 11.866, 22.799], [2.243, 10.677, 22.799], [-3.704, 10.677, 22.799], [-1.325, 9.487, 22.799], [1.054, 8.298, 22.799], [-4.894, 8.298, 22.799], [-2.515, 7.108, 22.799], [-0.136, 5.919, 22.799]]}, "structure_relaxed_by_DFT": {"cell_angstrom": [[3.569, 7.137, 0.0], [-7.137, 3.569, 0.0], [0.0, 0.0, 28.299]], "elements": ["O", "O", "O", "O", "O", "Hf", "Hf", "Hf", "Hf", "Hf", "O", "O", "O", "O", "O", "O", "O", "O", "O", "O", "Hf", "Hf", "Hf", "Hf", "Hf", "O", "O", "O", "O", "O", "O", "O", "O", "O", "O", "Hf", "Hf", "Hf", "Hf", "Hf", "O", "O", "O", "O", "O", "O", "O", "O", "O", "O", "Hf", "Hf", "Hf", "Hf", "Hf", "O", "O", "O", "O", "O", "Rh", "Rh", "Rh", "Rh", "Rh", "Rh", "Rh", "Rh", "Rh", "Rh", "Rh", "Rh", "Rh", "Rh", "Rh", "Rh", "Rh", "Rh", "Rh", "Rh", "Rh", "Rh", "Rh", "Rh", "Rh", "Rh", "Rh", "Rh", "Rh", "Rh", "Rh", "Rh", "Rh", "Rh", "Rh", "Rh"], "positions_angstrom": [[-1.844, 3.571, 5.5], [-1.844, 7.14, 5.5], [-5.413, 3.571, 5.5], [1.724, 3.571, 5.5], [1.724, 7.14, 5.5], [-3.631, 3.571, 6.44], [-3.631, 7.139, 6.44], [3.506, 7.139, 6.44], [-0.062, 3.571, 6.44], [-0.062, 7.139, 6.44], [-3.628, 5.355, 7.374], [-3.628, 8.924, 7.374], [-0.059, 1.786, 7.374], [-0.059, 5.355, 7.374], [-0.059, 8.924, 7.374], [-1.828, 3.57, 8.092], [-1.828, 7.139, 8.092], [-5.396, 3.57, 8.092], [1.741, 3.57, 8.092], [1.741, 7.139, 8.092], [-1.78, 5.355, 9.068], [-1.78, 8.923, 9.068], [-5.349, 5.355, 9.068], [1.788, 5.355, 9.068], [-1.78, 1.786, 9.068], [-3.569, 5.353, 10.091], [-3.569, 8.922, 10.091], [0.0, 1.784, 10.091], [0.0, 5.353, 10.091], [-3.569, 1.784, 10.091], [-1.785, 3.566, 10.715], [-1.795, 7.133, 10.702], [-5.354, 3.576, 10.706], [1.786, 3.564, 10.673], [1.774, 7.127, 10.717], [-3.555, 3.561, 11.709], [-3.578, 7.134, 11.691], [-7.132, 3.564, 11.673], [0.024, 3.545, 11.678], [-0.021, 7.116, 11.711], [-3.613, 5.358, 12.68], [-3.583, 8.926, 12.654], [-0.157, 1.77, 12.657], [-0.11, 5.314, 12.677], [-0.091, 8.908, 12.69], [-2.009, 3.545, 13.409], [-1.782, 7.13, 13.367], [-5.407, 3.593, 13.377], [1.704, 3.551, 13.283], [1.615, 7.09, 13.398], [-1.874, 5.341, 14.311], [-1.863, 8.923, 14.275], [-5.391, 5.367, 14.315], [1.642, 5.308, 14.314], [-1.885, 1.753, 14.299], [-3.641, 5.823, 15.168], [-3.659, 8.811, 15.123], [-0.083, 1.82, 15.138], [-0.105, 4.814, 15.146], [-0.102, 8.907, 15.33], [-1.905, 11.254, 17.102], [0.491, 10.144, 16.973], [-4.314, 12.437, 17.046], [-3.086, 8.917, 17.048], [-0.746, 7.642, 16.963], [-5.484, 10.099, 17.1], [-0.773, 13.611, 17.007], [1.655, 12.464, 17.124], [-3.072, 14.887, 17.012], [-2.5, 13.086, 18.914], [-0.133, 11.84, 18.923], [2.235, 10.652, 18.922], [-3.698, 10.675, 18.941], [-1.332, 9.473, 18.921], [1.076, 8.314, 18.92], [-4.896, 8.269, 18.913], [-2.494, 7.137, 18.921], [-0.132, 5.948, 18.921], [-1.915, 11.273, 20.83], [0.464, 10.083, 20.83], [-4.294, 12.462, 20.83], [-3.105, 8.894, 20.83], [-0.726, 7.704, 20.83], [-5.484, 10.083, 20.83], [-0.726, 13.652, 20.83], [1.654, 12.462, 20.83], [-3.105, 14.841, 20.83], [-2.51, 13.057, 22.724], [-0.131, 11.868, 22.724], [2.248, 10.678, 22.724], [-3.699, 10.678, 22.724], [-1.32, 9.488, 22.724], [1.059, 8.299, 22.724], [-4.889, 8.299, 22.724], [-2.51, 7.109, 22.724], [-0.131, 5.92, 22.724]]}, "run_times": ["search of a film's placings with PET-MAD (96 atoms): 58 s on 16 vCPUs (AMD EPYC).", "r²SCAN+rVV10 relaxation of a slab, 5 runs (36 to 96 atoms): 23 to 338 s each on 16 vCPUs (AMD EPYC, Intel Xeon).", "r²SCAN+rVV10 levels of a slab (96 atoms): 61 s on 16 vCPUs (AMD EPYC)."]}